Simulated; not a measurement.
{"formula": "C6H6Cl2KNO3S", "space_group": "P2_1/c", "property": "electric field gradients and quadrupole couplings", "method": {"name": "r²SCAN+rVV10", "program": "dft", "known_error": "In our tests on 74 crystals, 83 quadrupole couplings of various elements lay typically 10% from the measured ones, and within 25% four times in five, though small ones can be far off."}, "notes": ["The gradients are for atoms at rest. Vzz is the tensor's principal value of largest size. A coupling is the size of eQVzz/h, for the isotope's tabulated quadrupole moment Q (Stone, IAEA, INDC(NDS)-0833, 2021). A site's number counts its element's sites in the structure's order.", "Our tests had no ²H, and no ¹⁴N in a molecule. Where water or a CH₃, NH₃ or NH₄ group turns, a measured coupling is an average, and can be far smaller.", "The remaining notes are on the crystal's structure and ground state.", "The gap in r²SCAN+rVV10 is typically 20 to 30% too narrow, by our tests."], "caution": "Some of these results are doubtful; see the notes after them.", "values": {"sites": {"K": {"Vzz_1e21_V_per_m2": 0.59, "asymmetry": 0.78, "isotope": "39K", "quadrupole_coupling_size_MHz": 0.859, "highest_NQR_line_MHz": 0.471}, "C1": {"Vzz_1e21_V_per_m2": -2.06, "asymmetry": 0.24}, "C2": {"Vzz_1e21_V_per_m2": 3.19, "asymmetry": 0.15}, "C3": {"Vzz_1e21_V_per_m2": 3.27, "asymmetry": 0.17}, "C4": {"Vzz_1e21_V_per_m2": 2.54, "asymmetry": 0.24}, "C5": {"Vzz_1e21_V_per_m2": 2.49, "asymmetry": 0.21}, "C6": {"Vzz_1e21_V_per_m2": -3.63, "asymmetry": 0.51}, "O1": {"Vzz_1e21_V_per_m2": -14.3, "asymmetry": 0.81, "isotope": "17O", "quadrupole_coupling_size_MHz": 8.84, "highest_NQR_line_MHz": 2.42}, "O2": {"Vzz_1e21_V_per_m2": 12.6, "asymmetry": 0.07, "isotope": "17O", "quadrupole_coupling_size_MHz": 7.78, "highest_NQR_line_MHz": 2.33}, "O3": {"Vzz_1e21_V_per_m2": 11.8, "asymmetry": 0.1, "isotope": "17O", "quadrupole_coupling_size_MHz": 7.28, "highest_NQR_line_MHz": 2.18}, "N": {"Vzz_1e21_V_per_m2": 13.0, "asymmetry": 0.92, "isotope": "14N", "quadrupole_coupling_size_MHz": 6.44, "highest_NQR_line_MHz": 6.31}, "H1": {"Vzz_1e21_V_per_m2": 3.69, "asymmetry": 0.11, "isotope": "2H", "quadrupole_coupling_size_MHz": 0.255, "highest_NQR_line_MHz": 0.198}, "H2": {"Vzz_1e21_V_per_m2": 3.7, "asymmetry": 0.13, "isotope": "2H", "quadrupole_coupling_size_MHz": 0.255, "highest_NQR_line_MHz": 0.2}, "H3": {"Vzz_1e21_V_per_m2": 2.81, "asymmetry": 0.07, "isotope": "2H", "quadrupole_coupling_size_MHz": 0.194, "highest_NQR_line_MHz": 0.149}, "H4": {"Vzz_1e21_V_per_m2": 2.86, "asymmetry": 0.05, "isotope": "2H", "quadrupole_coupling_size_MHz": 0.198, "highest_NQR_line_MHz": 0.151}, "H5": {"Vzz_1e21_V_per_m2": 2.87, "asymmetry": 0.07, "isotope": "2H", "quadrupole_coupling_size_MHz": 0.199, "highest_NQR_line_MHz": 0.153}, "H6": {"Vzz_1e21_V_per_m2": 2.86, "asymmetry": 0.07, "isotope": "2H", "quadrupole_coupling_size_MHz": 0.198, "highest_NQR_line_MHz": 0.152}, "S": {"Vzz_1e21_V_per_m2": -1.09, "asymmetry": 0.85, "isotope": "33S", "quadrupole_coupling_size_MHz": 1.84, "highest_NQR_line_MHz": 1.02}, "Cl1": {"Vzz_1e21_V_per_m2": 45.5, "asymmetry": 0.01, "Vzz_axis": "towards a neighbouring N", "isotope": "35Cl", "quadrupole_coupling_size_MHz": 89.9, "highest_NQR_line_MHz": 45.0}, "Cl2": {"Vzz_1e21_V_per_m2": 34.9, "asymmetry": 0.11, "Vzz_axis": "towards a neighbouring C", "isotope": "35Cl", "quadrupole_coupling_size_MHz": 69.0, "highest_NQR_line_MHz": 34.6}}}, "structure": {"cell": {"a": 15.338, "b": 9.75, "c": 6.674, "beta": 100.08}, "sites": [["K", "4e", 0.0615, 0.1112, 0.3766], ["C", "4e", 0.2687, 0.055, 0.8824], ["C", "4e", 0.3046, 0.5595, 0.3019], ["C", "4e", 0.3149, 0.1779, 0.9104], ["C", "4e", 0.3881, 0.551, 0.2501], ["C", "4e", 0.3989, 0.1867, 0.8603], ["C", "4e", 0.4347, 0.0719, 0.7824], ["O", "4e", 0.0516, 0.7001, 0.8651], ["O", "4e", 0.0995, 0.0045, 0.7707], ["O", "4e", 0.1476, 0.1701, 0.0486], ["N", "4e", 0.1631, 0.5903, 0.5964], ["H", "4e", 0.0786, 0.6653, 0.7533], ["H", "4e", 0.0981, 0.7568, 0.9427], ["H", "4e", 0.2683, 0.6554, 0.2826], ["H", "4e", 0.2856, 0.2662, 0.971], ["H", "4e", 0.4174, 0.6395, 0.1901], ["H", "4e", 0.4358, 0.2182, 0.3818], ["S", "4e", 0.1629, 0.0404, 0.9518], ["Cl", "4e", 0.2407, 0.5647, 0.8216], ["Cl", "4e", 0.4586, 0.5804, 0.7703]], "relaxed_in": "r²SCAN+rVV10", "starting_structure": "a measured one from the Crystallography Open Database"}, "ground_state": {"method": "r²SCAN+rVV10", "program": "dft", "energy_above_hull_meV_per_atom": 356, "magnetic_order": "none"}, "notes_on_the_results": {"notes": ["By Löwdin's projections, Cl1's p orbital along the axis of Vzz holds 1.13 electrons, and the two across it 1.97 each on average; Cl2's p orbital along the axis of Vzz holds 1.27 electrons, and the two across it 1.93 each on average. These counts move charge from anions to cations, so they compare only between sites with like neighbours, and to about 0.03 electron. In our tests such counts followed large changes of a gradient, but not always those of about 10%.", "Where the asymmetry is near 1, Vzz's sign and axis say little.", "The remaining notes are on the crystal's structure and ground state.", "Its volume ends 6% smaller than in the measured structure from which it began. The calculation leaves out thermal and zero-point expansion."]}, "run_times": {"this_property": ["r²SCAN+rVV10 single point with electric field gradients (80 atoms, 40 k-points): 23 s on 16 vCPUs (AMD EPYC).", "r²SCAN+rVV10 single point (80 atoms, 40 k-points): 52 s on 16 vCPUs (AMD EPYC).", "Together these used 20 vCPU-minutes."]}}